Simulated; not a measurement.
{"formula": "CrTiVO6", "space_group": "P4_2nm", "property": "piezoelectric response", "method": {"name": "r²SCAN+U (U = 1 eV on Cr, 1.4 eV on Ti and 1 eV on V), from the Berry phases and stresses of strained cells, the Born charges and the vibrations at Γ, at 0 K", "program": "dft", "known_error": "In our tests of r²SCAN on three crystals like wurtzite, d₃₃ was 2 to 20% from the measured one, and a soft crystal's coefficients, or those whose electrons' and atoms' parts largely cancel, can be much further off; none of those tests was on a magnet."}, "notes": ["The remaining notes are on the crystal's structure and ground state.", "In our tests on oxides, the gap in r²SCAN with a U missed measured ones by 0.5 eV on average, and was about as often too wide as too narrow.", "r²SCAN+U can choose the wrong magnetic order, or give one to a crystal that really has none."], "values": {"largest_longitudinal_e_C_per_m2": null, "largest_longitudinal_d_pC_per_N": null, "largest_shear_d_pC_per_N": null, "size_of_hydrostatic_d_pC_per_N": null, "largest_longitudinal_g_mV_m_per_N": null, "largest_thickness_coupling_k2_percent": null, "largest_shear_thickness_coupling_k2_percent": null, "largest_clamped_film_e31f_C_per_m2": null, "largest_harvesting_figure_GPa": null, "e_C_per_m2": null, "d_pC_per_N": null}, "structure": {"cell": {"a": 4.545, "c": 8.716}, "sites": [["Cr", "2a", 0, 0, 0], ["Ti", "2a", 0, 0, 0.3275], ["V", "2a", 0, 0, 0.6636], ["O", "4c", 0.1932, 0.1932, 0.511], ["O", "4c", 0.1927, 0.1927, 0.8279], ["O", "4c", 0.2019, 0.2019, 0.1706]], "relaxed_in": "r²SCAN+U (U = 1 eV on Cr, 1.4 eV on Ti and 1 eV on V)", "starting_structure": "a calculated one from the Alexandria database"}, "ground_state": {"method": "r²SCAN+U", "program": "dft", "energy_above_hull_meV_per_atom": 52, "magnetic_order": "ferromagnetic"}, "notes_on_the_results": {"notes": ["No reliable coefficients were found. A vibration at Γ is imaginary, at 149i cm⁻¹, so in r²SCAN+U the crystal would distort, unless zero-point motion or heat holds it. The response to a strain is given only at a minimum. That vibration's kinetic energy is 49% V and 44% Ti. Moving the atoms along the vibration at 149i cm⁻¹ would lower the space group to Cm or Pc, or further, depending on how its components are combined."]}, "run_times": {"this_property": ["r²SCAN+U finite-difference Γ-point phonons with their ground state (18 atoms, 128 k-points, spin-polarised): 3.3 min on 16 vCPUs (AMD EPYC).", "r²SCAN+U single point with Berry-phase polarisation, 22 runs (18 atoms, 320 k-points, spin-polarised): 21 s to 1.8 min each on 16 vCPUs, summing to 16 min.", "HSE06 single point (18 atoms, 75 k-points, spin-polarised): 72 s on 16 vCPUs (Intel Xeon).", "HSE06 DFPT permittivity and Born charges with their ground state (18 atoms, 75 k-points, further k-points of its own for the field's response, spin-polarised): 9.9 min on 32 vCPUs (Intel Xeon).", "Together these used 11 vCPU-hours."]}}